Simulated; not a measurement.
{"formula": "K2Zn3S4", "space_group": "Ibam", "property": "orbital make-up of the electronic states", "method": {"name": "r²SCAN, with Löwdin's projections of the states", "program": "our DFT code", "known_error": "In our tests on 61 crystals, our DFT code and VASP agreed within 0.05 eV on a centre and 1 point on a share nine times in ten, but another choice of orbitals often changes a share by 10 to 60% of itself, and typically moves a centre by 0.1 eV, or by 0.3 for an early metal's d and 0.7 for a metal's p."}, "notes": ["Our DFT code projects the states on free atoms' orbitals, made orthogonal by Löwdin's method, and our own script averages over energy, so counts and shares are approximate.", "A shell's centre is the mean energy of the middle 80% of its filled states, over all its element's atoms, and its marks are the means around their 10% and 90% points. Its count includes its share of the bonds, so a formally empty shell has one too.", "In our tests against measurement (in arXiv:1505.05245 and arXiv:2007.11150), r²SCAN put the d states of Zn and Cd 1.6 to 3.2 eV too high.", "Energies are from the valence-band top, and states are counted down to −17 eV. A shell may have gaps between its marks, so its centre is a mean and needn't be a level. Weight in a distant band can pull a mark far out, and the centre too.", "The shares of the highest filled and the lowest empty state are means over any states that are degenerate with them. Those within 0.3 eV can differ, since a flatter band nearby can outweigh that state.", "The remaining notes are on the crystal's structure and ground state.", "The gap in r²SCAN is typically 20 to 30% too narrow, by our tests."], "caution": "Some of these results are doubtful; see the notes after them.", "values": {"filled_shells": {"K 3p": {"electrons_per_atom": 6.0, "centre_eV": -13.32, "lower_mark_eV": -13.5, "upper_mark_eV": -13.1}, "Zn 3d": {"electrons_per_atom": 10.0, "centre_eV": -5.92, "lower_mark_eV": -6.3, "upper_mark_eV": -5.2}, "S 3p": {"electrons_per_atom": 5.3, "centre_eV": -1.85, "lower_mark_eV": -4.7, "upper_mark_eV": -0.4}}, "shares_within_0.3_eV_of_the_valence_band_top_percent": {"S 3p": 92, "Zn 3d": 6, "the rest": 2}, "shares_within_0.3_eV_of_the_conduction_band_bottom_percent": {"S 3p": 9, "the rest": 91}, "shares_of_the_highest_filled_state_percent": {"S 3p": 92, "Zn 3d": 7, "the rest": 1}, "shares_of_the_lowest_empty_state_percent": {"S 3p": 5, "the rest": 94}}, "structure": {"cell": {"a": 5.693, "b": 10.884, "c": 13.232}, "sites": [["K", "8j", 0.2359, 0.3776, 0], ["Zn", "4a", 0, 0, 0.25], ["Zn", "8g", 0, 0.2765, 0.25], ["S", "16k", 0.2233, 0.1319, 0.1472]], "relaxed_in": "r²SCAN", "starting_structure": "a calculated one from the Materials Project"}, "ground_state": {"method": "r²SCAN", "program": "our DFT code", "energy_above_hull_meV_per_atom": 0, "magnetic_order": "none"}, "notes_on_the_results": {"notes": ["The highest energy at which K 3p holds most of the states is −13.16 eV, and the next band begins 0.25 eV above that.", "The rest of the states lies in shells that aren't named, such as most elements' outer s, or in no orbital, as between the atoms. At the conduction-band bottom it is so large that the named shells are a poor description. Most metals' empty p shells aren't projected on, so their neighbours' counts and shares take in part of that weight."]}, "run_times": {"this_property": ["Our DFT code, r²SCAN single point with density of states (18 atoms, 5×5×5 k-mesh, 11×11×11 k-mesh for the density of states): 95 s on 16 vCPUs (Intel Xeon)."]}}